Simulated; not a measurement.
{"formula": "Pb4(BO3)2(SO4)", "space_group": "P2_1/c", "property": "formation and cohesive energy", "units": {"formation energy": "eV per atom", "cohesive energy": "eV per atom"}, "notes": ["The measured volume is a single paper's, mostly at room temperature, and other papers' can differ from it by 1 or 2%.", "These energies are for 0 K, without zero-point motion, and without spin–orbit coupling unless their method names it.", "The starting structure is a measured one from the Crystallography Open Database, with 68 atoms in the primitive cell.", "A method without structure_from relaxed the crystal itself. Its time sums all of its runs on this crystal, with any search of magnetic orders. A method with structure_from starts from that ground state, whose runs its time leaves out, and so does one with relaxed_again_from, which then relaxes the crystal by its own method. Runs on elements and free atoms, which many crystals share, are mostly left out too. Machines differ, so like runs' times can differ severalfold. K-points are counted before symmetry."], "calculated": {"the local density approximation": [{"method": "LDA", "program": "our DFT code", "notes": ["Its PAW files were made for PBE, and in tests two programs' LDA formation energies typically differed by 0.01 eV per atom, and by 0.02 in oxides."], "values": {"formation energy": -1.906}, "volume_above_measured_percent": -4.6, "vCPU_hours": 1.2, "longest_run": "Our DFT code, LDA relaxation (68 atoms, 12 k-points, 9 steps): 71 s on 16 vCPUs (Intel Xeon)"}], "GGAs": [{"method": "BLYP", "program": "our DFT code", "caution": "Some of these results are doubtful; see the notes after them.", "values": {"formation energy": -1.717}, "volume_above_measured_percent": 12.9, "vCPU_hours": 1.4, "longest_run": "Our DFT code, BLYP relaxation (68 atoms, 12 k-points, 12 steps): 2.2 min on 16 vCPUs (Intel Xeon)", "notes_on_the_results": {"notes": ["Its relaxation moved far from the starting structure, so its bonding may differ from the real crystal's."]}}, {"method": "PBE", "program": "VASP 6.6.1", "values": {"formation energy": -1.653}, "volume_above_measured_percent": 7.2}, {"method": "PBE", "program": "our DFT code", "values": {"formation energy": -1.653}, "volume_above_measured_percent": 7.1, "vCPU_hours": 1.4, "longest_run": "Our DFT code, PBE single point with band energies (68 atoms, 12 k-points, bands at 25 k-points): 81 s on 16 vCPUs (Intel Xeon)"}, {"method": "PBEsol", "program": "our DFT code", "values": {"formation energy": -1.698}, "volume_above_measured_percent": 0.3, "vCPU_hours": 1.1, "longest_run": "Our DFT code, PBEsol relaxation (68 atoms, 12 k-points, 10 steps): 74 s on 16 vCPUs (AMD EPYC)"}, {"method": "PBEsol", "program": "VASP 6.6.1", "values": {"formation energy": -1.697}, "volume_above_measured_percent": 0.4}, {"method": "revPBE", "program": "our DFT code", "values": {"formation energy": -1.542}, "volume_above_measured_percent": 13.3, "vCPU_hours": 1.2, "longest_run": "Our DFT code, revPBE relaxation (68 atoms, 12 k-points, 13 steps): 72 s on 16 vCPUs (AMD EPYC)"}, {"method": "RPBE", "program": "our DFT code", "values": {"formation energy": -1.546}, "volume_above_measured_percent": 15.9, "vCPU_hours": 1.0, "longest_run": "Our DFT code, RPBE relaxation (68 atoms, 12 k-points, 15 steps): 84 s on 16 vCPUs (Intel Xeon)"}], "GGAs with dispersion forces": [{"method": "BEEF-vdW", "program": "VASP 6.6.1", "values": {"formation energy": -1.684}, "volume_above_measured_percent": 8.9}, {"method": "optB86b-vdW", "program": "VASP 6.6.1", "values": {"formation energy": -1.762}, "volume_above_measured_percent": 0.9}, {"method": "optB88-vdW", "program": "VASP 6.6.1", "values": {"formation energy": -1.817}, "volume_above_measured_percent": 1.9}, {"method": "PBE+D3", "program": "our DFT code", "values": {"formation energy": -1.697}, "volume_above_measured_percent": 2.5, "vCPU_hours": 1.1, "longest_run": "Our DFT code, PBE+D3 relaxation (68 atoms, 40 k-points, 3 steps): 62 s on 16 vCPUs (Intel Xeon)"}, {"method": "rev-vdW-DF2", "program": "VASP 6.6.1", "values": {"formation energy": -1.754}, "volume_above_measured_percent": 1.6}, {"method": "revPBE+D3", "program": "our DFT code", "caution": "Some of these results are doubtful; see the notes after them.", "values": {"formation energy": -1.636}, "volume_above_measured_percent": 6.0, "vCPU_hours": 1.6, "longest_run": "Our DFT code, revPBE+D3 relaxation (68 atoms, 12 k-points, 25 steps): 1.9 min on 16 vCPUs (AMD EPYC)", "notes_on_the_results": {"notes": ["D3's coefficients change steeply with this crystal's size, which may have given it a false cell, energy, modulus or magnetic order."]}}, {"method": "rVV10", "program": "VASP 6.6.1", "values": {"formation energy": -1.778}, "volume_above_measured_percent": 2.8}, {"method": "vdW-DF-cx", "program": "VASP 6.6.1", "values": {"formation energy": -1.71}, "volume_above_measured_percent": -0.1}, {"method": "vdW-DF2", "program": "VASP 6.6.1", "values": {"formation energy": -1.844}, "volume_above_measured_percent": 9.5}, {"method": "vdW-DF3-opt2", "program": "VASP 6.6.1", "values": {"formation energy": -1.781}, "volume_above_measured_percent": 0.8}], "meta-GGAs": [{"method": "LAK", "program": "VASP 6.6.1", "values": {"formation energy": -1.878}, "volume_above_measured_percent": 4.5}, {"method": "MS2", "program": "VASP 6.6.1", "values": {"formation energy": -1.64}, "volume_above_measured_percent": 0.4}, {"method": "revTPSS", "program": "VASP 6.6.1", "notes": ["In our tests this functional took one or more elements, which it isn't run on, to energies that seem too low by over 0.1 eV per atom. A compound could do the same."], "values": {"formation energy": -1.624}, "volume_above_measured_percent": 2.2}, {"method": "r²SCAN", "program": "our DFT code", "values": {"formation energy": -1.805, "cohesive energy": 5.04}, "volume_above_measured_percent": 1.3, "vCPU_hours": 1.2, "longest_run": "Our DFT code, r²SCAN relaxation (68 atoms, 12 k-points, 10 steps): 69 s on 16 vCPUs (Intel Xeon)"}, {"method": "r²SCAN", "program": "VASP 6.6.1", "values": {"formation energy": -1.802, "cohesive energy": 5.01}, "volume_above_measured_percent": 1.4}, {"method": "r²SCAN+D3", "program": "our DFT code", "values": {"formation energy": -1.826}, "volume_above_measured_percent": -0.5, "vCPU_hours": 1.5, "longest_run": "Our DFT code, r²SCAN+D3 single point with band energies (68 atoms, 12 k-points, bands at 25 k-points): 2.2 min on 16 vCPUs (Intel Xeon)"}, {"method": "r²SCAN+D4", "program": "our DFT code", "values": {"formation energy": -1.841}, "volume_above_measured_percent": 0.3, "vCPU_hours": 1.5, "longest_run": "Our DFT code, r²SCAN+D4 relaxation (68 atoms, 12 k-points, 12 steps): 2.5 min on 16 vCPUs (Intel Xeon)"}, {"method": "r²SCAN+rVV10", "program": "our DFT code", "values": {"formation energy": -1.84, "cohesive energy": 5.17}, "volume_above_measured_percent": -1.4, "vCPU_hours": 1.3, "longest_run": "Our DFT code, r²SCAN+rVV10 relaxation (68 atoms, 12 k-points, 10 steps): 84 s on 16 vCPUs (Intel Xeon)"}, {"method": "SCAN", "program": "VASP 6.6.1", "values": {"formation energy": -1.766}, "volume_above_measured_percent": 0.4}, {"method": "r²SCAN+rVV10, corrected for spin–orbit coupling", "program": "our DFT code", "structure_from": "r²SCAN+rVV10", "spin_orbit_shift_from": {"formation energy": "r²SCAN+rVV10+SOC in our DFT code"}, "values": {"formation energy": -1.765}, "vCPU_hours": 0.54, "longest_run": "Our DFT code, r²SCAN+rVV10+SOC single point with band energies (68 atoms, 8 k-points, bands at 14 k-points): 2.0 min on 16 vCPUs (Intel Xeon)"}, {"method": "r²SCAN, corrected for spin–orbit coupling", "program": "our DFT code", "structure_from": "r²SCAN", "spin_orbit_shift_from": {"formation energy": "r²SCAN+SOC in our DFT code"}, "values": {"formation energy": -1.729}, "vCPU_hours": 0.44, "longest_run": "Our DFT code, r²SCAN+SOC single point with band energies (68 atoms, 8 k-points, bands at 14 k-points): 99 s on 16 vCPUs (Intel Xeon)"}], "hybrid functionals": [{"method": "B3LYP", "program": "our DFT code", "values": {"formation energy": -1.79}, "volume_above_measured_percent": 8.5, "vCPU_hours": 4.2, "longest_run": "Our DFT code, B3LYP relaxation (68 atoms, 6 k-points, 11 steps): 4.0 min on 32 vCPUs (AMD EPYC)"}, {"method": "HSE06", "program": "our DFT code", "values": {"formation energy": -1.682}, "volume_above_measured_percent": 4.0, "vCPU_hours": 5.3, "longest_run": "Our DFT code, HSE06 relaxation (68 atoms, 6 k-points, 10 steps): 4.1 min on 32 vCPUs (AMD EPYC)"}, {"method": "HSE06", "program": "VASP 6.6.1", "values": {"formation energy": -1.698}, "volume_above_measured_percent": 3.5}, {"method": "HSE06+D3", "program": "our DFT code", "values": {"formation energy": -1.709}, "volume_above_measured_percent": -1.0, "vCPU_hours": 3.8, "longest_run": "Our DFT code, HSE06+D3 relaxation (68 atoms, 6 k-points, 10 steps): 3.8 min on 32 vCPUs (Intel Xeon)"}, {"method": "HSEsol", "program": "our DFT code", "values": {"formation energy": -1.727}, "volume_above_measured_percent": -0.8, "vCPU_hours": 22, "longest_run": "Our DFT code, HSEsol relaxation (68 atoms, 6 k-points, 16 steps): 36 min on 32 vCPUs (AMD EPYC)"}, {"method": "PBE0", "program": "our DFT code", "values": {"formation energy": -1.696}, "volume_above_measured_percent": 3.7, "vCPU_hours": 3.4, "longest_run": "Our DFT code, PBE0 relaxation (68 atoms, 6 k-points, 9 steps): 3.0 min on 32 vCPUs (AMD EPYC)"}, {"method": "r²SCAN0", "program": "our DFT code", "values": {"formation energy": -1.804}, "volume_above_measured_percent": 0.3, "vCPU_hours": 4.0, "longest_run": "Our DFT code, r²SCAN0 relaxation (68 atoms, 6 k-points, 10 steps): 3.2 min on 32 vCPUs (AMD EPYC)"}, {"method": "r²SCANh", "program": "our DFT code", "values": {"formation energy": -1.804}, "volume_above_measured_percent": 0.9, "vCPU_hours": 3.4, "longest_run": "Our DFT code, r²SCANh relaxation (68 atoms, 6 k-points, 9 steps): 2.5 min on 32 vCPUs (AMD EPYC)"}, {"method": "HSE06, corrected for spin–orbit coupling", "program": "our DFT code", "structure_from": "HSE06", "spin_orbit_shift_from": {"formation energy": "r²SCAN+SOC in our DFT code"}, "values": {"formation energy": -1.606}, "vCPU_hours": 3.0, "longest_run": "Our DFT code, HSE06+SOC single point with band energies (68 atoms, 6 k-points, bands at 1 k-point): 5.0 min on 32 vCPUs (AMD EPYC)"}]}, "without_a_value": [{"methods": ["AM05 in VASP"], "why": "It ran, and gave no value of this that we count. Its report says: Elemental S couldn't be calculated in AM05, so there is no formation energy."}, {"methods": ["r²SCAN in ABINIT"], "why": "It gave no result. Our own script stopped ABINIT's run of band energies, because its log had been silent for 30 minutes. But ABINIT logs only the first k-point of such a run, so it was probably still working. That is listed as an error, though the stop was ours."}, {"methods": ["r²SCAN-L in VASP"], "why": "Our set-up doesn't run it."}, {"methods": ["OFR2 in VASP"], "why": "Our set-up doesn't run it."}]}